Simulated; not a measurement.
{"formula": "Bi2O2Te", "space_group": "I4/mmm", "property": "point defect", "of": {"defect": "O vacancy"}, "method": {"name": "HSE06 supercell at one k-point, with the atoms relaxed from where r²SCAN left them after a search in PBEsol, and corrected for its size, with r²SCAN's changes of energy in a larger supercell of 120 atoms", "program": "VASP 6.6.1, with our DFT code for the band gap and the permittivities, and pydefect 0.10.1 for the correction", "known_error": "Seven anion vacancies' levels were 0.5 eV from measured ones on average; those tests had no larger supercell and no relaxation in the hybrid."}, "notes": ["The remaining notes are on the crystal's structure and ground state.", "Without spin–orbit coupling, the gap in r²SCAN of a compound of Pb, Bi or Po can be far wider than the real one, as it is in PbTe and Bi₂Te₃.", "With spin–orbit coupling a gap in r²SCAN is usually too narrow, so it needn't be nearer the real one than the gap without."], "caution": "Some of these results are doubtful; see the notes after them.", "values": {"host_band_gap_eV": 0.29}, "structure": {"cell": {"a": 3.989, "c": 12.79}, "sites": [["Bi", "4e", 0, 0, 0.3458], ["O", "4d", 0, 0.5, 0.25], ["Te", "2a", 0, 0, 0]], "relaxed_in": "r²SCAN", "starting_structure": "a calculated one from the Materials Project"}, "ground_state": {"method": "r²SCAN", "program": "our DFT code", "energy_above_hull_meV_per_atom": 0, "magnetic_order": "none"}, "notes_on_the_results": {"notes": ["Charges from +2 to 0 were calculated, in a supercell of 60 atoms whose images lie 11.3 Å apart. There, at one mean-value k-point, away from Γ, VASP relaxed six defect structures with PBEsol, and then, with r²SCAN, the best at each charge that the defect held. A relaxation stops, often at its first step in the second functional, once it is predicted to gain under 4 meV more in the first or 8 meV in the second, and that gain is counted. One that runs out of steps may have up to 50 meV left. The size correction (after Kumagai and Oba) uses a static permittivity taken as 150 to over 200 by axis. In our DFT code's perturbation theory with r²SCAN a polar vibration is too near zero in frequency to fix the permittivity, and that vibration is taken as real and very soft.", "VASP then relaxed the perfect cell and three of the defect's structures in HSE06, on the same lattice. The perfect cell's atoms moved by up to 0.01 Å, which gained 0.01 eV, and the defect's structures were given the same moves beforehand. The valence-band top is the perfect cell's highest level, moved by r²SCAN's step from its k-point to the true top. The gap of 0.29 eV is HSE06's by our DFT code on r²SCAN's structure, less the 0.01 eV by which relaxing narrowed it at the cell's k-point. Spin–orbit coupling is left out, and may narrow that gap by up to about 1 eV.", "With r²SCAN, VASP also relaxed the states that are stable or nearly so in a larger supercell, of 120 atoms whose images lie 14.4 Å apart, and corrected them likewise. That changed their energies by −0.03 eV at +2, +0.07 eV at +1 and +0.11 eV at 0. HSE06 wasn't run in that cell, and its energies at those charges are given the same changes.", "As the Fermi level rises through the gap, the defect's charge seems to go from +2 to +1, then 0. (+2/+1) isn't settled: at a charge of +1, not every starting structure settled in the search for a distortion that traps its electron. (+1/0) isn't settled: at a charge of +1, not every starting structure settled in the search for a distortion that traps its electron. It isn't known whether the defect can turn negative.", "Counting from the valence-band top, the study from r²SCAN's energies, in HSE06's gap of 0.30 eV on r²SCAN's structure, has (+2/+1) not settled; (+1/0) not settled. Not all of that study's levels are settled.", "At a charge of +2, its 4 nearest Bi (at first 2.34 Å away) move about 0.35 Å outwards, and its 4 nearest O (at first 2.82 Å away) move about 0.05 Å outwards.", "At a charge of 0 it can rearrange, but the best such structure that was found misses being stable by 0.17 eV where it comes nearest: its 4 nearest Bi (at first 2.34 Å away) move by up to 0.3 Å outwards and 0.4 Å inwards, and its 4 nearest O (at first 2.82 Å away) move about 0.05 Å outwards.", "The defect's own relaxation in HSE06 gained 0.05 eV at +2, 0.05 eV at +1 and 0.11 eV at 0.", "These further numbers aren't settled. By HSE06's own states, at +2, +1 and 0, the metastable (+1/0) lies 0.14 eV above the valence-band top, and (+2/+1) lies 0.31 eV inside the conduction band."]}, "run_times": {"this_property": ["Our DFT code, r²SCAN single point, 2 runs (5 atoms): 4 s (100 k-points) and 6 s (400 k-points) on 4 vCPUs (AMD EPYC).", "Our DFT code, HSE06 single point with band energies (5 atoms, 147 k-points, bands at 5 k-points): 6.8 min on 16 vCPUs (AMD EPYC).", "Our DFT code, r²SCAN single point with band energies (5 atoms, 243 k-points, bands at 4 k-points): 5 s on 4 vCPUs (AMD EPYC).", "Our DFT code, r²SCAN DFPT Γ-point phonons, permittivity and Born charges with their ground state (5 atoms, 243 k-points, 1,125-point k-mesh for the density and further k-points of its own for the field's response): 35 s on 16 vCPUs (AMD EPYC).", "Our DFT code, r²SCAN DFPT Γ-point phonons with their ground state (5 atoms, 972 k-points): 31 s on 16 vCPUs (AMD EPYC).", "pydefect, finite-size charge corrections, 10 runs: 2 to 3 s each on 4 vCPUs, summing to 25 s.", "Its runs, timed or not, include those on the perfect crystal, and the semilocal search for the defect's structures."]}}